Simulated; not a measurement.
{"formula": "Rh4Ga21", "space_group": "Cmce", "property": "orbital make-up of the electronic states", "method": {"name": "r²SCAN, with Löwdin's projections of the states", "program": "our DFT code", "known_error": "In our tests on 61 crystals, our DFT code and VASP agreed within 0.05 eV on a centre and 1 point on a share nine times in ten, but another choice of orbitals often changes a share by 10 to 60% of itself, and typically moves a centre by 0.1 eV, or by 0.3 for an early metal's d and 0.7 for a metal's p."}, "notes": ["Our DFT code projects the states on free atoms' orbitals, made orthogonal by Löwdin's method, and our own script averages over energy, so counts and shares are approximate.", "A shell's centre is the mean energy of the middle 80% of its filled states, over all its element's atoms, and its marks are the means around their 10% and 90% points. Its count includes its share of the bonds, so a formally empty shell has one too.", "Energies are from the Fermi level, and states are counted down to −12 eV, or −17 for Ga 4s and Ga 4p. A shell may have gaps between its marks, so its centre is a mean and needn't be a level. Weight in a distant band can pull a mark far out, and the centre too.", "Densities of states are of both spins, and are converged to about 5%, except beside narrow peaks and in dips. Those at the Fermi level are averaged over about 0.1 eV, so beside a steep edge they take in its tail.", "The rest of the states lies in shells that aren't named, such as most elements' outer s, or in no orbital, as between the atoms. Most metals' empty p shells aren't projected on, so their neighbours' counts and shares take in part of that weight."], "structure": {"cell": {"a": 39.87, "b": 6.467, "c": 6.47}, "sites": [["Rh", "8d", 0.0605, 0, 0], ["Rh", "8d", 0.1818, 0, 0], ["Ga", "4a", 0, 0, 0], ["Ga", "8d", 0.1207, 0, 0], ["Ga", "8d", 0.243, 0, 0], ["Ga", "16g", 0.0346, 0.1476, 0.3525], ["Ga", "16g", 0.0854, 0.1501, 0.65], ["Ga", "16g", 0.1528, 0.1466, 0.6457], ["Ga", "16g", 0.2031, 0.1569, 0.3427]], "relaxed_in": "r²SCAN", "starting_structure": "a calculated one from the Materials Project"}, "values": {"filled_shells": {"Rh 4d": {"electrons_per_atom": 8.3, "centre_eV": -3.29, "lower_mark_eV": -5.4, "upper_mark_eV": -1.5}, "Ga 4s": {"electrons_per_atom": 1.1, "centre_eV": -6.36, "lower_mark_eV": -10.2, "upper_mark_eV": -1.6}, "Ga 4p": {"electrons_per_atom": 1.9, "centre_eV": -4.13, "lower_mark_eV": -9.1, "upper_mark_eV": -0.8}}, "states_at_the_fermi_level_per_eV_per_atom": 0.23, "mean_states_per_eV_per_atom_in_ranges_from_the_fermi_level": {"−1.5 to 0 eV": 0.36, "−0.3 to 0 eV": 0.28, "0 to 0.3 eV": 0.2, "0 to 1.5 eV": 0.26}, "shares_at_the_fermi_level_percent": {"Ga 4p": 62, "Ga 4s": 22, "Rh 4d": 13, "the rest": 3}, "states_at_the_fermi_level_per_eV_per_atom_of_its_element": {"Rh 4d": 0.19, "Ga 4s": 0.059, "Ga 4p": 0.17}}, "ground_state": {"method": "r²SCAN", "program": "our DFT code", "energy_above_hull_meV_per_atom": 0, "magnetic_order": "none"}, "notes_on_the_results": {"notes": ["Within 1.5 eV of the Fermi level the density of states, per eV and atom and averaged over about 0.1 eV, is highest (0.50) at the lower end of that range. Within 1.5 eV of the Fermi level it is lowest (0.19) at +0.40 eV."]}, "run_times": {"this_property": ["Our DFT code, r²SCAN single point with density of states (50 atoms, 6×6×6 k-mesh, 1,210-point k-mesh for the density of states): 15 min on 16 vCPUs (AMD EPYC)."]}}